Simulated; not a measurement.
{"series": "Wet etching of Si(NHSiH₃)(OH)₂–NHSiH₃, with 3 further water molecules", "what_changes": "the etchant", "about": "These values are gathered from the members' own records, and the series may have further members that aren't given here. A pair of members is compared in the methods that have both. The methods disagree on it if two put it in opposite orders, each by more than any stated margin, and it's otherwise too close to tell if one is within that margin. Signs are counted likewise. A percentage is null where the mean size is within the margin. Agreement between methods doesn't show that they're right.", "quantities": [{"quantity": "the free-energy barrier at 25 °C, in kJ/mol, as the largest rise from the separate reactants, their complex or an intermediate", "methods_and_checks": ["Each cluster is a free molecule, whose name gives the bond that breaks after a dash, or as atoms 1 and 2 of its SMILES, and one step's rate isn't a film's etch rate. The functionals' values are def2-TZVPD single points by PySCF 2.15.1, in SMD water unless another continuum is named, on B3LYP-D4's structures, which a learned potential proposed, and with B3LYP-D4's vibrations. Any CCSD(T) is Psi4 1.11's DLPNO, with MP2's correction to the basis limit and ωB97M-V's solvation. The separate reactants are the cluster alone, and the etchant with its waters, each at 1 mol/L but for water, which is pure. Every method's barrier is along the path whose top is the lowest found by ωB97M-V, though it may start from a minimum beside that path, and every method's highest free energy is on that same path, which needn't be the lowest by the other methods. These calculations missed their check against measurements. ωB97M-V's barriers are 13 kJ/mol (17%) off on average for molecules in water, and order 49 of 53 clearly different pairs rightly, but its differences are about as far off as the measured ones are large. Against films' etch rates it's 27 kJ/mol (30%) off for Si, Ge and their compounds, and 44 (54%) too low for metals' oxides. It orders only 24 of 35 clear pairs of films rightly, and wrongly makes nitride faster than silica in dilute HF, and Ge slower than Si in H₂O₂.", {"for": ["OH⁻", "H₃O⁺ (hydrolysis)", "water, helped by H₃PO₄", "water, helped by NH₃", "OH⁻ with N(CH₃)₄⁺"], "about": "Water's own path also runs in such a bath, so a barrier above water's doesn't mean that this etchant slows the step."}, {"for": ["two HF", "HF with H₃O⁺", "F⁻ with NH₄⁺", "HF₂⁻ with NH₄⁺", "HF with HCl", "HF with H₃PO₄", "H₃PO₄ with H₃O⁺", "OH⁻ with N(CH₃)₄⁺"], "about": "The etchant's parts start together, and the cost of bringing them together from a dilute bath is left out."}], "members": [{"member": "water", "note": "Associative.", "ωB97M-V": 93.8, "PBE0-D3(BJ)": 86.2, "r²SCAN-D4": 77.2, "LC-ωPBE-D3(BJ)": 91.7, "ωB97M-V in C-PCM": 98.6}, {"member": "OH⁻", "note": "Associative.", "ωB97M-V": 63.8, "PBE0-D3(BJ)": 70.2, "r²SCAN-D4": 64.8, "LC-ωPBE-D3(BJ)": 68.9, "ωB97M-V in C-PCM": 59.8}, {"member": "H₃O⁺ (hydrolysis)", "note": "Associative.", "ωB97M-V": 46.5, "PBE0-D3(BJ)": 48.6, "r²SCAN-D4": 45.4, "LC-ωPBE-D3(BJ)": 48.2, "ωB97M-V in C-PCM": 47.9}, {"member": "HF", "note": "Associative.", "ωB97M-V": 52.4, "PBE0-D3(BJ)": 55.5, "r²SCAN-D4": 49.1, "LC-ωPBE-D3(BJ)": 53.7, "ωB97M-V in C-PCM": 57.2}, {"member": "F⁻", "note": "Associative.", "ωB97M-V": 64.8, "PBE0-D3(BJ)": 64.1, "r²SCAN-D4": 50.5, "LC-ωPBE-D3(BJ)": 70.8, "ωB97M-V in C-PCM": 67.5}, {"member": "HF₂⁻", "note": "Associative.", "ωB97M-V": 63.7, "PBE0-D3(BJ)": 62.8, "r²SCAN-D4": 51.8, "LC-ωPBE-D3(BJ)": 68.8, "ωB97M-V in C-PCM": 66.1}, {"member": "two HF", "note": "Associative. Its zero leaves out the coming together of HF and HF from a dilute bath, whose free energy is +4 kJ/mol by ωB97M-V at 1 mol/L, from three waters round each.", "ωB97M-V": 43.5, "PBE0-D3(BJ)": 49.1, "r²SCAN-D4": 46.2, "LC-ωPBE-D3(BJ)": 46.7, "ωB97M-V in C-PCM": 43.8}, {"member": "H₂F₃⁻", "note": "Associative.", "ωB97M-V": 50.4, "PBE0-D3(BJ)": 55.5, "r²SCAN-D4": 42.8, "LC-ωPBE-D3(BJ)": 57.8, "ωB97M-V in C-PCM": 58.9}, {"member": "HF with H₃O⁺", "note": "Associative. Its zero leaves out the coming together of HF and H₃O⁺ from a dilute bath, whose free energy is +21 kJ/mol by ωB97M-V at 1 mol/L, from three waters round each. Its record lists a doubt.", "ωB97M-V": 32.5, "PBE0-D3(BJ)": 32.5, "r²SCAN-D4": 28.6, "LC-ωPBE-D3(BJ)": 33.5, "ωB97M-V in C-PCM": 34.7}, {"member": "F⁻ with NH₄⁺", "note": "Associative. Its zero leaves out the coming together of F⁻ and NH₄⁺ from a dilute bath, whose free energy is −6 kJ/mol by ωB97M-V at 1 mol/L, from three waters round each.", "ωB97M-V": 53.5, "PBE0-D3(BJ)": 57.1, "r²SCAN-D4": 50.8, "LC-ωPBE-D3(BJ)": 60.2, "ωB97M-V in C-PCM": 53.2}, {"member": "HF₂⁻ with NH₄⁺", "note": "Associative. Its zero leaves out the coming together of HF₂⁻ and NH₄⁺ from a dilute bath, whose free energy is +11 kJ/mol by ωB97M-V at 1 mol/L, from three waters round each.", "ωB97M-V": 48.8, "PBE0-D3(BJ)": 50.9, "r²SCAN-D4": 41.0, "LC-ωPBE-D3(BJ)": 52.3, "ωB97M-V in C-PCM": 56.3}, {"member": "HF with HCl", "note": "Associative. Its zero leaves out the coming together of Cl⁻, H₃O⁺ and HF from a dilute bath, whose free energy is +45 kJ/mol by ωB97M-V at 1 mol/L, from three waters round each.", "ωB97M-V": 22.8, "PBE0-D3(BJ)": 31.5, "r²SCAN-D4": 25.1, "LC-ωPBE-D3(BJ)": 24.8, "ωB97M-V in C-PCM": 27.6}, {"member": "HF with H₃PO₄", "note": "Associative. Its zero leaves out the coming together of HF and H₃PO₄ from a dilute bath, whose free energy is +3 kJ/mol by ωB97M-V at 1 mol/L, from three waters round each.", "ωB97M-V": 38.5, "PBE0-D3(BJ)": 37.7, "r²SCAN-D4": 29.9, "LC-ωPBE-D3(BJ)": 39.6, "ωB97M-V in C-PCM": 38.9}, {"member": "H₃PO₄", "note": "Associative.", "ωB97M-V": 42.8, "PBE0-D3(BJ)": 41.2, "r²SCAN-D4": 36.3, "LC-ωPBE-D3(BJ)": 42.9, "ωB97M-V in C-PCM": 41.9}, {"member": "H₂PO₄⁻", "note": "Associative.", "ωB97M-V": 55.9, "PBE0-D3(BJ)": 54.8, "r²SCAN-D4": 50.8, "LC-ωPBE-D3(BJ)": 53.5, "ωB97M-V in C-PCM": 57.7}, {"member": "H₃PO₄ with H₃O⁺", "note": "Associative. Its zero leaves out the coming together of H₃PO₄ and H₃O⁺ from a dilute bath, whose free energy is +10 kJ/mol by ωB97M-V at 1 mol/L, from three waters round each.", "ωB97M-V": 30.5, "PBE0-D3(BJ)": 34.7, "r²SCAN-D4": 32.3, "LC-ωPBE-D3(BJ)": 35.1, "ωB97M-V in C-PCM": 35.2}, {"member": "water, helped by H₃PO₄", "note": "Associative. Its record lists a doubt.", "ωB97M-V": 50.8, "PBE0-D3(BJ)": 50.3, "r²SCAN-D4": 46.5, "LC-ωPBE-D3(BJ)": 50.4, "ωB97M-V in C-PCM": 55.9}, {"member": "water, helped by NH₃", "note": "Associative.", "ωB97M-V": 68.5, "PBE0-D3(BJ)": 60.4, "r²SCAN-D4": 50.2, "LC-ωPBE-D3(BJ)": 64.9, "ωB97M-V in C-PCM": 73.4}, {"member": "OH⁻ with N(CH₃)₄⁺", "note": "Associative. Its zero leaves out the coming together of C₄H₁₂N⁺ and OH⁻ from a dilute bath, whose free energy is +6 kJ/mol by ωB97M-V at 1 mol/L, from three waters round each.", "ωB97M-V": 58.5, "PBE0-D3(BJ)": 60.6, "r²SCAN-D4": 56.4, "LC-ωPBE-D3(BJ)": 58.2, "ωB97M-V in C-PCM": 58.9}, {"member": "HO₂⁻, keeping its O–O bond", "note": "Associative.", "ωB97M-V": 66.5, "PBE0-D3(BJ)": 61.2, "r²SCAN-D4": 53.9, "LC-ωPBE-D3(BJ)": 67.1, "ωB97M-V in C-PCM": 60.9}], "agreement": {"margin": 4.0, "all methods": {"on_each_member's_sign": {"agree": 20, "disagree": 0}, "on_each_pair's_order": {"agree": 115, "disagree": 13, "too_close_to_tell": 62}}, "PBE0-D3(BJ) against ωB97M-V": {"on_each_member's_sign": {"agree": 20, "disagree": 0}, "on_each_pair's_order": {"agree": 147, "disagree": 1, "too_close_to_tell": 42}, "mean_difference": 0.82, "mean_absolute_difference_as_percent_of_the_mean_size": 6.6, "mean_absolute_difference_in_changes_between_members_as_percent_of_their_mean_size": 28.3}, "r²SCAN-D4 against ωB97M-V": {"on_each_member's_sign": {"agree": 20, "disagree": 0}, "on_each_pair's_order": {"agree": 134, "disagree": 5, "too_close_to_tell": 51}, "mean_difference": -5.94, "mean_absolute_difference_as_percent_of_the_mean_size": 12.8, "mean_absolute_difference_in_changes_between_members_as_percent_of_their_mean_size": 40.8}, "LC-ωPBE-D3(BJ) against ωB97M-V": {"on_each_member's_sign": {"agree": 20, "disagree": 0}, "on_each_pair's_order": {"agree": 154, "disagree": 1, "too_close_to_tell": 35}, "mean_difference": 2.03, "mean_absolute_difference_as_percent_of_the_mean_size": 5.6, "mean_absolute_difference_in_changes_between_members_as_percent_of_their_mean_size": 20.4}, "ωB97M-V in C-PCM against ωB97M-V": {"on_each_member's_sign": {"agree": 20, "disagree": 0}, "on_each_pair's_order": {"agree": 144, "disagree": 0, "too_close_to_tell": 46}, "mean_difference": 2.3, "mean_absolute_difference_as_percent_of_the_mean_size": 6.4, "mean_absolute_difference_in_changes_between_members_as_percent_of_their_mean_size": 22.4}}}, {"quantity": "the path's highest free energy above the separate reactants at 25 °C, in kJ/mol", "methods_and_checks": ["Each cluster is a free molecule, whose name gives the bond that breaks after a dash, or as atoms 1 and 2 of its SMILES, and one step's rate isn't a film's etch rate. The functionals' values are def2-TZVPD single points by PySCF 2.15.1, in SMD water unless another continuum is named, on B3LYP-D4's structures, which a learned potential proposed, and with B3LYP-D4's vibrations. Any CCSD(T) is Psi4 1.11's DLPNO, with MP2's correction to the basis limit and ωB97M-V's solvation. The separate reactants are the cluster alone, and the etchant with its waters, each at 1 mol/L but for water, which is pure. Every method's barrier is along the path whose top is the lowest found by ωB97M-V, though it may start from a minimum beside that path, and every method's highest free energy is on that same path, which needn't be the lowest by the other methods. These calculations missed their check against measurements. ωB97M-V's barriers are 13 kJ/mol (17%) off on average for molecules in water, and order 49 of 53 clearly different pairs rightly, but its differences are about as far off as the measured ones are large. Against films' etch rates it's 27 kJ/mol (30%) off for Si, Ge and their compounds, and 44 (54%) too low for metals' oxides. It orders only 24 of 35 clear pairs of films rightly, and wrongly makes nitride faster than silica in dilute HF, and Ge slower than Si in H₂O₂.", {"for": ["OH⁻", "H₃O⁺ (hydrolysis)", "water, helped by H₃PO₄", "water, helped by NH₃", "OH⁻ with N(CH₃)₄⁺"], "about": "Water's own path also runs in such a bath, so a barrier above water's doesn't mean that this etchant slows the step."}, {"for": ["two HF", "HF with H₃O⁺", "F⁻ with NH₄⁺", "HF₂⁻ with NH₄⁺", "HF with HCl", "HF with H₃PO₄", "H₃PO₄ with H₃O⁺", "OH⁻ with N(CH₃)₄⁺"], "about": "The etchant's parts start together, and the cost of bringing them together from a dilute bath is left out."}], "members": [{"member": "water", "ωB97M-V": 93.8, "PBE0-D3(BJ)": 86.2, "r²SCAN-D4": 77.2, "LC-ωPBE-D3(BJ)": 91.7, "ωB97M-V in C-PCM": 98.6}, {"member": "OH⁻", "ωB97M-V": 50.7, "PBE0-D3(BJ)": 55.2, "r²SCAN-D4": 47.4, "LC-ωPBE-D3(BJ)": 58.8, "ωB97M-V in C-PCM": 46.8}, {"member": "H₃O⁺ (hydrolysis)", "ωB97M-V": 46.5, "PBE0-D3(BJ)": 48.6, "r²SCAN-D4": 45.4, "LC-ωPBE-D3(BJ)": 48.2, "ωB97M-V in C-PCM": 47.9}, {"member": "HF", "ωB97M-V": 52.4, "PBE0-D3(BJ)": 55.5, "r²SCAN-D4": 49.1, "LC-ωPBE-D3(BJ)": 53.7, "ωB97M-V in C-PCM": 57.2}, {"member": "F⁻", "ωB97M-V": 64.8, "PBE0-D3(BJ)": 64.1, "r²SCAN-D4": 50.5, "LC-ωPBE-D3(BJ)": 70.8, "ωB97M-V in C-PCM": 67.5}, {"member": "HF₂⁻", "ωB97M-V": 63.7, "PBE0-D3(BJ)": 62.8, "r²SCAN-D4": 51.8, "LC-ωPBE-D3(BJ)": 68.8, "ωB97M-V in C-PCM": 66.1}, {"member": "two HF", "ωB97M-V": 43.5, "PBE0-D3(BJ)": 49.1, "r²SCAN-D4": 46.2, "LC-ωPBE-D3(BJ)": 46.7, "ωB97M-V in C-PCM": 43.8}, {"member": "H₂F₃⁻", "ωB97M-V": 50.4, "PBE0-D3(BJ)": 55.5, "r²SCAN-D4": 42.8, "LC-ωPBE-D3(BJ)": 57.8, "ωB97M-V in C-PCM": 58.9}, {"member": "HF with H₃O⁺", "ωB97M-V": 27.3, "PBE0-D3(BJ)": 32.5, "r²SCAN-D4": 28.6, "LC-ωPBE-D3(BJ)": 32.0, "ωB97M-V in C-PCM": 21.4}, {"member": "F⁻ with NH₄⁺", "ωB97M-V": 53.5, "PBE0-D3(BJ)": 57.1, "r²SCAN-D4": 50.8, "LC-ωPBE-D3(BJ)": 60.2, "ωB97M-V in C-PCM": 53.2}, {"member": "HF₂⁻ with NH₄⁺", "ωB97M-V": 48.8, "PBE0-D3(BJ)": 50.9, "r²SCAN-D4": 41.0, "LC-ωPBE-D3(BJ)": 52.3, "ωB97M-V in C-PCM": 56.3}, {"member": "HF with HCl", "ωB97M-V": 22.0, "PBE0-D3(BJ)": 28.4, "r²SCAN-D4": 25.1, "LC-ωPBE-D3(BJ)": 24.8, "ωB97M-V in C-PCM": 20.7}, {"member": "HF with H₃PO₄", "ωB97M-V": 38.5, "PBE0-D3(BJ)": 37.7, "r²SCAN-D4": 29.9, "LC-ωPBE-D3(BJ)": 39.6, "ωB97M-V in C-PCM": 38.9}, {"member": "H₃PO₄", "ωB97M-V": 42.8, "PBE0-D3(BJ)": 41.2, "r²SCAN-D4": 36.3, "LC-ωPBE-D3(BJ)": 42.9, "ωB97M-V in C-PCM": 41.9}, {"member": "H₂PO₄⁻", "ωB97M-V": 55.9, "PBE0-D3(BJ)": 54.8, "r²SCAN-D4": 50.8, "LC-ωPBE-D3(BJ)": 53.5, "ωB97M-V in C-PCM": 57.7}, {"member": "H₃PO₄ with H₃O⁺", "ωB97M-V": 30.5, "PBE0-D3(BJ)": 34.7, "r²SCAN-D4": 32.3, "LC-ωPBE-D3(BJ)": 35.1, "ωB97M-V in C-PCM": 35.2}, {"member": "water, helped by H₃PO₄", "ωB97M-V": 50.8, "PBE0-D3(BJ)": 50.3, "r²SCAN-D4": 46.5, "LC-ωPBE-D3(BJ)": 50.4, "ωB97M-V in C-PCM": 55.9}, {"member": "water, helped by NH₃", "ωB97M-V": 68.5, "PBE0-D3(BJ)": 60.4, "r²SCAN-D4": 50.2, "LC-ωPBE-D3(BJ)": 64.9, "ωB97M-V in C-PCM": 73.4}, {"member": "OH⁻ with N(CH₃)₄⁺", "ωB97M-V": 39.7, "PBE0-D3(BJ)": 40.2, "r²SCAN-D4": 35.0, "LC-ωPBE-D3(BJ)": 40.6, "ωB97M-V in C-PCM": 38.8}, {"member": "HO₂⁻, keeping its O–O bond", "ωB97M-V": 66.5, "PBE0-D3(BJ)": 61.0, "r²SCAN-D4": 51.5, "LC-ωPBE-D3(BJ)": 67.1, "ωB97M-V in C-PCM": 60.9}], "agreement": {"margin": 4.0, "all methods": {"on_each_member's_sign": {"agree": 20, "disagree": 0}, "on_each_pair's_order": {"agree": 122, "disagree": 12, "too_close_to_tell": 56}}, "PBE0-D3(BJ) against ωB97M-V": {"on_each_member's_sign": {"agree": 20, "disagree": 0}, "on_each_pair's_order": {"agree": 149, "disagree": 0, "too_close_to_tell": 41}, "mean_difference": 0.78, "mean_absolute_difference_as_percent_of_the_mean_size": 6.8, "mean_absolute_difference_in_changes_between_members_as_percent_of_their_mean_size": 26.6}, "r²SCAN-D4 against ωB97M-V": {"on_each_member's_sign": {"agree": 20, "disagree": 0}, "on_each_pair's_order": {"agree": 128, "disagree": 1, "too_close_to_tell": 61}, "mean_difference": -6.11, "mean_absolute_difference_as_percent_of_the_mean_size": 13.9, "mean_absolute_difference_in_changes_between_members_as_percent_of_their_mean_size": 41.4}, "LC-ωPBE-D3(BJ) against ωB97M-V": {"on_each_member's_sign": {"agree": 20, "disagree": 0}, "on_each_pair's_order": {"agree": 152, "disagree": 2, "too_close_to_tell": 36}, "mean_difference": 2.47, "mean_absolute_difference_as_percent_of_the_mean_size": 6.6, "mean_absolute_difference_in_changes_between_members_as_percent_of_their_mean_size": 21.6}, "ωB97M-V in C-PCM against ωB97M-V": {"on_each_member's_sign": {"agree": 20, "disagree": 0}, "on_each_pair's_order": {"agree": 147, "disagree": 0, "too_close_to_tell": 43}, "mean_difference": 1.52, "mean_absolute_difference_as_percent_of_the_mean_size": 6.7, "mean_absolute_difference_in_changes_between_members_as_percent_of_their_mean_size": 25.6}}}, {"quantity": "the free energy of the whole reaction with the neutral reagent, between separate molecules with no explicit water at 25 °C, in kJ/mol", "methods_and_checks": ["Each cluster is a free molecule, whose name gives the bond that breaks after a dash, or as atoms 1 and 2 of its SMILES, and one step's rate isn't a film's etch rate. The functionals' values are def2-TZVPD single points by PySCF 2.15.1, in SMD water unless another continuum is named, on B3LYP-D4's structures, which a learned potential proposed, and with B3LYP-D4's vibrations. Any CCSD(T) is Psi4 1.11's DLPNO, with MP2's correction to the basis limit and ωB97M-V's solvation. The separate reactants are the cluster alone, and the etchant with its waters, each at 1 mol/L but for water, which is pure.", "Against eight measured equilibria, ωB97M-V's net reactions are 28 kJ/mol (109%) too favourable for the four in which HF replaces a borate's OH, and 6 (47%) off on average for the rest.", {"for": ["HF"], "about": "Against the NBS tables (Wagman et al., J. Phys. Chem. Ref. Data 11, Suppl. 2, 1982), ωB97M-V in SMD hydrates a lone HF 14 kJ/mol (43%) too weakly, and a water 4 kJ/mol (16%) too strongly, which by itself makes the side with HF too high."}], "members": [{"member": "water", "ωB97M-V": -35.9, "PBE0-D3(BJ)": -32.6, "r²SCAN-D4": -39.0, "LC-ωPBE-D3(BJ)": -30.7, "CCSD(T)": -35.3, "ωB97M-V in C-PCM": -40.0}, {"member": "HF", "ωB97M-V": -71.8, "PBE0-D3(BJ)": -67.1, "r²SCAN-D4": -76.9, "LC-ωPBE-D3(BJ)": -65.3, "CCSD(T)": -71.8, "ωB97M-V in C-PCM": -73.4}, {"member": "H₃PO₄", "ωB97M-V": -31.6, "PBE0-D3(BJ)": -29.2, "r²SCAN-D4": -33.1, "LC-ωPBE-D3(BJ)": -29.5, "CCSD(T)": -31.8, "ωB97M-V in C-PCM": -36.4}], "agreement": {"margin": 4.0, "all methods": {"on_each_member's_sign": {"agree": 3, "disagree": 0}, "on_each_pair's_order": {"agree": 2, "disagree": 0, "too_close_to_tell": 1}}, "PBE0-D3(BJ) against ωB97M-V": {"on_each_member's_sign": {"agree": 3, "disagree": 0}, "on_each_pair's_order": {"agree": 2, "disagree": 0, "too_close_to_tell": 1}, "mean_difference": 3.47, "mean_absolute_difference_as_percent_of_the_mean_size": 7.5, "mean_absolute_difference_in_changes_between_members_as_percent_of_their_mean_size": 5.7}, "r²SCAN-D4 against ωB97M-V": {"on_each_member's_sign": {"agree": 3, "disagree": 0}, "on_each_pair's_order": {"agree": 3, "disagree": 0}, "mean_difference": -3.23, "mean_absolute_difference_as_percent_of_the_mean_size": 7.0, "mean_absolute_difference_in_changes_between_members_as_percent_of_their_mean_size": 9.0}, "LC-ωPBE-D3(BJ) against ωB97M-V": {"on_each_member's_sign": {"agree": 3, "disagree": 0}, "on_each_pair's_order": {"agree": 2, "disagree": 0, "too_close_to_tell": 1}, "mean_difference": 4.6, "mean_absolute_difference_as_percent_of_the_mean_size": 9.9, "mean_absolute_difference_in_changes_between_members_as_percent_of_their_mean_size": 10.9}, "CCSD(T) against ωB97M-V": {"on_each_member's_sign": {"agree": 3, "disagree": 0}, "on_each_pair's_order": {"agree": 2, "disagree": 0, "too_close_to_tell": 1}, "mean_difference": 0.133, "mean_absolute_difference_as_percent_of_the_mean_size": 0.6, "mean_absolute_difference_in_changes_between_members_as_percent_of_their_mean_size": 2.0}, "ωB97M-V in C-PCM against ωB97M-V": {"on_each_member's_sign": {"agree": 3, "disagree": 0}, "on_each_pair's_order": {"agree": 2, "disagree": 0, "too_close_to_tell": 1}, "mean_difference": -3.5, "mean_absolute_difference_as_percent_of_the_mean_size": 7.5, "mean_absolute_difference_in_changes_between_members_as_percent_of_their_mean_size": 8.0}}}]}